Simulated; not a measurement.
{"solid": "Pd9Si2", "about": "A crystal that was calculated as a possible film or rival in conductors' atomic layer deposition. It may be unstable, or no solid at these temperatures. It was relaxed from a database's structure, with no shaking. No other forms were searched, so this needn't be the lowest or the usual one.", "method": "Plane-wave PAW DFT, with no Hubbard U or spin–orbit coupling. rev-vdW-DF2 made the structures, and the other functionals are single points on those. Each energy had a search for lower electronic states, and is extrapolated to no smearing. optB88-vdW is close kin to rev-vdW-DF2, so their agreement shows little, and RPBE has no dispersion, which leaves layered and molecular crystals strained or unbound. Every functional's thermal terms come from rev-vdW-DF2's harmonic phonons (by phonopy), at a fixed volume, with no electronic, magnetic or configurational entropy. Melting, sublimation and other changes of phase are ignored.", "lab_check": "Against 26 measured enthalpies of formation of silicides and aluminides, the mean absolute error was 0.032 eV an atom (5.9% of the mean size) in rev-vdW-DF2, 0.046 (8.6%) in r²SCAN+rVV10, 0.049 (9.1%) in optB88-vdW and 0.026 (4.8%) in RPBE. In rev-vdW-DF2, 226 differences between them of over 0.1 eV an atom (0.29 on average) were 15% off, and 100% had the right sign. So rev-vdW-DF2 met our pass mark (0.07 eV an atom and 15%, with differences under 50% off and 85% right in sign). Other solids weren't checked.", "formation_in_eV_an_atom": {"from": "solid Pd and solid Si", "static_energy": {"rev-vdW-DF2": -0.435, "r²SCAN+rVV10": -0.452, "optB88-vdW": -0.403, "RPBE": -0.442}, "agreement_on_that": "The methods agree on the sign, and range over 0.05 eV an atom, or 11% of their mean.", "enthalpy_at_298_K": {"rev-vdW-DF2": -0.436, "r²SCAN+rVV10": -0.453, "optB88-vdW": -0.404, "RPBE": -0.443}, "free_energy_at_200_°C": {"rev-vdW-DF2": -0.445, "r²SCAN+rVV10": -0.463, "optB88-vdW": -0.413, "RPBE": -0.453}, "free_energy_at_300_°C": {"rev-vdW-DF2": -0.448, "r²SCAN+rVV10": -0.465, "optB88-vdW": -0.416, "RPBE": -0.455}, "free_energy_at_400_°C": {"rev-vdW-DF2": -0.45, "r²SCAN+rVV10": -0.467, "optB88-vdW": -0.418, "RPBE": -0.457}}, "in_rev-vdW-DF2": {"space_group": "Pnma (62)", "volume_in_Å³_an_atom": 14.67, "shortest_distances_in_Å": {"Pd–Pd": 2.734, "Pd–Si": 2.35}, "structure": {"cell": {"a_Å": 9.111, "b_Å": 7.484, "c_Å": 9.463, "alpha": 90.0, "beta": 90.0, "gamma": 90.0}, "fractional_positions": "Si 0.1307 0.7500 0.7109; Si 0.8693 0.2500 0.2891; Si 0.6307 0.7500 0.7891; Si 0.3693 0.2500 0.2109; Si 0.2740 0.7500 0.3211; Si 0.7260 0.2500 0.6789; Si 0.7740 0.7500 0.1789; Si 0.2260 0.2500 0.8211; Pd 0.3981 0.9342 0.8195; Pd 0.6019 0.4342 0.1805; Pd 0.8981 0.5658 0.6805; Pd 0.1019 0.0658 0.3195; Pd 0.6019 0.0658 0.1805; Pd 0.3981 0.5658 0.8195; Pd 0.1019 0.4342 0.3195; Pd 0.8981 0.9342 0.6805; Pd 0.1119 0.9427 0.9062; Pd 0.8881 0.4427 0.0938; Pd 0.6119 0.5573 0.5938; Pd 0.3881 0.0573 0.4062; Pd 0.8881 0.0573 0.0938; Pd 0.1119 0.5573 0.9062; Pd 0.3881 0.4427 0.4062; Pd 0.6119 0.9427 0.5938; Pd 0.3173 0.9415 0.1210; Pd 0.6827 0.4415 0.8790; Pd 0.8173 0.5585 0.3790; Pd 0.1827 0.0585 0.6210; Pd 0.6827 0.0585 0.8790; Pd 0.3173 0.5585 0.1210; Pd 0.1827 0.4415 0.6210; Pd 0.8173 0.9415 0.3790; Pd 0.3514 0.7500 0.5681; Pd 0.6486 0.2500 0.4319; Pd 0.8514 0.7500 0.9319; Pd 0.1486 0.2500 0.0681; Pd 0.0514 0.7500 0.1634; Pd 0.9486 0.2500 0.8366; Pd 0.5514 0.7500 0.3366; Pd 0.4486 0.2500 0.6634; Pd 0.0589 0.7500 0.4688; Pd 0.9411 0.2500 0.5312; Pd 0.5589 0.7500 0.0312; Pd 0.4411 0.2500 0.9688"}, "phonons": {"atoms_in_the_supercell": 88, "highest_in_cm⁻¹_with_no_LO–TO_splitting": 387, "zero_point_energy_in_eV_an_atom": 0.03, "entropy_at_298_K_in_J/K_a_mole_of_formula_units": 386.2}}, "doubts": ["All four functionals make solid Pd a weak ferromagnet, which the real metal isn't. The energies of formation count from that state."], "run_times": ["rev-vdW-DF2 relaxation of a crystal (44 atoms): 38 s on 16 vCPUs (AMD EPYC).", "rev-vdW-DF2 single point, with a search for lower electronic states (44 atoms): 930 s on 16 vCPUs (Intel Xeon).", "r²SCAN+rVV10 single point, with a search for lower electronic states (44 atoms): 389 s on 16 vCPUs (AMD EPYC).", "optB88-vdW single point, with a search for lower electronic states (44 atoms): 441 s on 16 vCPUs (Intel Xeon).", "RPBE single point, with a search for lower electronic states (44 atoms): 122 s on 16 vCPUs (AMD EPYC).", "rev-vdW-DF2 forces for phonopy's finite displacements, in the DFT code (88 atoms): 1,661 s on 16 vCPUs (AMD EPYC)."]}